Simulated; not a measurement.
{"formula": "Tl5ScS4", "space_group": "C2/m", "property": "relaxed structure and formation energy", "method": {"name": "r²SCAN+rVV10", "program": "our DFT code"}, "notes": ["A learned potential took the relaxation's first steps, and DFT finished it. No distortion of lower symmetry was looked for, except any that an order of spins or orbitals brings, so the crystal may be unstable against one.", "The values with spin–orbit coupling rest on a further run, with no atom moved. All the others leave it out. In our tests on six compounds, our DFT code and VASP differed by 0.01 eV per atom on average in the coupling's effect on the formation energy.", "The hull is built from a list of measured and predicted phases of these elements, in the same method. Most of those were relaxed by a learned potential and then loosely by DFT, which in a few left the potential's cell as it was.", "In our tests the cohesive energies of 22 transition metals missed by 0.4 eV per atom on average, and a compound carries its elements' errors in proportion.", "Without spin–orbit coupling, which lowers free atoms of Tl, Pb, Bi and Po, the cohesive energy is too high.", "A label such as Tl1 counts that element's sites, in the structure's order.", "Our list of phases has no other structure of this formula, so none was compared.", "Without spin–orbit coupling, a narrow gap in r²SCAN+rVV10 of a compound of Sb, Te, Hg or Tl can be too wide as well as too narrow."], "caution": "Some of these results are doubtful; see the notes after them.", "structure": {"cell": {"a": 17.681, "b": 3.895, "c": 8.263, "beta": 108.1}, "sites": [["Tl", "2a", 0, 0, 0], ["Tl", "4i", 0.3125, 0, 0.1882], ["Tl", "4i", 0.3435, 0, 0.7064], ["Sc", "2c", 0, 0, 0.5], ["S", "4i", 0.1532, 0, 0.5378], ["S", "4i", 0.4791, 0, 0.2783]], "relaxed_in": "r²SCAN+rVV10", "before_relaxation": {"source": "a calculated one from the Alexandria database", "space_group": "C2/m", "cell": {"a": 18.142, "b": 3.951, "c": 8.401, "beta": 106.7}, "sites": [["Tl", "2a", 0, 0, 0], ["Tl", "4i", 0.319, 0, 0.1899], ["Tl", "4i", 0.3427, 0, 0.6956], ["Sc", "2c", 0, 0, 0.5], ["S", "4i", 0.1501, 0, 0.5435], ["S", "4i", 0.4836, 0, 0.2827]]}}, "values": {"formation_energy_eV_per_atom": -0.868, "energy_above_hull_meV_per_atom": 30, "cohesive_energy_eV_per_atom": 3.7, "band_gap_eV": 0.53, "gap_is_direct": false, "least_direct_gap_eV": 1.69, "density_g_per_cm3": 7.34, "volume_Å3_per_atom": 27.04, "magnetic_order": "none", "formation_energy_with_spin_orbit_eV_per_atom": -0.812, "band_gap_with_spin_orbit_eV": 0.45, "least_direct_gap_with_spin_orbit_eV": 1.55, "dimensions_of_bonding": 3, "is_polar": false, "nearest_neighbours_Å": {"Sc–S": 2.62, "Tl–S": 2.81}, "neighbours": {"Tl1": "4 S at 3.12 Å and 4 Tl at 3.63 Å [TlS₄ square, angles 77 to 103°]", "Tl2": "3 S (1 at 2.81 and 2 at 2.90 Å) [TlS₃ trigonal pyramid]", "Tl3": "4 S (2 at 2.82, 1 at 3.10 and 1 at 3.22 Å) and 4 Tl (2 at 3.63 and 2 at 3.69 Å)", "Sc": "6 S (4 at 2.62 and 2 at 2.63 Å) [ScS₆ octahedron, angles 84 to 96°]", "S1": "1 Sc at 2.63 Å and 5 Tl (2 at 2.82, 2 at 2.90 and 1 at 3.22 Å)", "S2": "2 Sc at 2.62 Å and 4 Tl (1 at 2.81, 1 at 3.10 and 2 at 3.12 Å)"}, "shortest_distances_of_other_pairs_Å": {"Sc–Sc": 3.89}, "lowest_mixture_of_other_formulas": [{"formula": "Tl3ScS3", "space_group": "P2_1/m", "share_of_atoms": 0.7, "formation_energy_eV_per_atom": -1.105, "structure_is_from": "Alexandria"}, {"formula": "Tl2S", "space_group": "P3", "share_of_atoms": 0.3, "formation_energy_eV_per_atom": -0.418, "structure_is_from": "the Materials Project"}], "energy_above_that_mixture_meV_per_atom": 30}, "notes_on_the_results": {"notes": ["With a gap as narrow as this crystal's, r²SCAN+rVV10 can put the wrong valley lowest, as it does in Ge.", "Through its 4 S, Tl1 shares edges with 2 Tl and 2 Sc, and corners with 8 Tl (Tl–S–Tl 71 to 99°) and 4 Sc. Through its 3 S, Tl2 shares edges with 1 Tl and 2 Sc, and corners with 9 Tl (Tl–S–Tl 74 to 168°). Through its 4 S, Tl3 shares edges with 3 Tl and 2 Sc, and corners with 9 Tl (Tl–S–Tl 71 to 168°) and 1 Sc. Through its 6 S, Sc shares edges with 10 Tl and 2 Sc, and corners with 6 Tl.", "The strongest bonds, judged by their lengths, form a three-dimensional network, which would be layers without the Tl–S bonds of 3.22 Å or more.", "The formation energy is relative to hcp Tl, hcp Sc (ferromagnetic in r²SCAN+rVV10, unlike the real metal; the moments lower that metal by about 40 meV per Sc atom) and orthorhombic S₈.", "The relaxed crystal is itself among the listed phases, one from Alexandria.", "No moments survive from a start with parallel spins.", "The band gap is indirect, from the zone-boundary point k = (1, 0, −0.5) to a point near k = (0.1, 0.45, −0.03). The least direct gap lies at a point near k = (0.36, 0.45, −0.12). Here k is in the reciprocal axes of the conventional cell."], "on_the_method": {"known_error": "On compounds with a large volume per atom in our tests, it missed measured formation enthalpies by 0.06 eV per atom and volumes by 1.7% on average. Its competing phases and elements may have used any of our builds. Put on one zero, their energies agreed within 0.13 meV per atom in nine of ten, but about one magnetic run in fifty ended in another state."}}, "run_times": {"relaxation_and_ground_state": ["The learned potential PET-MAD, first guess at the structure, which DFT may not use (10 atoms): 11 s on 4 vCPUs (AMD EPYC).", "Our DFT code, r²SCAN+rVV10 single point, 2 runs (10 atoms): 11 s (36 k-points, spin-polarised) and 12 s (60 k-points) on 4 vCPUs (Intel Xeon).", "Our DFT code, r²SCAN+rVV10 single point (10 atoms, 192 k-points): 9 s on 16 vCPUs (Intel Xeon).", "Our DFT code, r²SCAN+rVV10 relaxation, 2 runs (10 atoms): 9 s (160 k-points, 2 steps) and 13 s (80 k-points, 8 steps) on 16 vCPUs (Intel Xeon).", "Our DFT code, r²SCAN+rVV10 single point with band energies, 3 runs (10 atoms, 96 k-points): from 6 s (bands at 45 k-points) to 10 s (bands at 156 k-points) on 16 vCPUs (Intel Xeon), summing to 24 s.", "Our DFT code, r²SCAN+rVV10+SOC single point with band energies (10 atoms, 60 k-points, bands at 13 k-points): 10 s on 16 vCPUs (Intel Xeon).", "Together these used 20 vCPU-minutes."]}}